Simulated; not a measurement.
{"formula": "Na2Mg(SO4)2·4H2O", "space_group": "P2_1/c", "property": "orbital make-up of the electronic states", "method": {"name": "r²SCAN, with Löwdin's projections of the states", "program": "our DFT code", "known_error": "In our tests on 61 crystals, our DFT code and VASP agreed within 0.05 eV on a centre and 1 point on a share nine times in ten, but another choice of orbitals often changes a share by 10 to 60% of itself, and typically moves a centre by 0.1 eV, or by 0.3 for an early metal's d and 0.7 for a metal's p."}, "notes": ["Our DFT code projects the states on free atoms' orbitals, made orthogonal by Löwdin's method, and our own script averages over energy, so counts and shares are approximate.", "A shell's centre is the mean energy of the middle 80% of its filled states, over all its element's atoms, and its marks are the means around their 10% and 90% points. Its count includes its share of the bonds, so a formally empty shell has one too.", "What a shell has below the lowest energy that is counted, as in the 2s bands of N, O and F, is left out, so its count can be short.", "Energies are from the valence-band top, and states are counted down to −12 eV. A shell may have gaps between its marks, so its centre is a mean and needn't be a level. Weight in a distant band can pull a mark far out, and the centre too.", "The shares of the highest filled and the lowest empty state are means over any states that are degenerate with them. Those within 0.3 eV can differ, since a flatter band nearby can outweigh that state.", "The remaining notes are on the crystal's structure and ground state.", "The gap in r²SCAN is typically 20 to 30% too narrow, by our tests."], "caution": "Some of these results are doubtful; see the notes after them.", "structure": {"cell": {"a": 5.451, "b": 8.244, "c": 11.077, "beta": 100.17}, "sites": [["Na", "4e", 0.1218, 0.0741, 0.364], ["Mg", "2a", 0, 0, 0], ["H", "4e", 0.2211, 0.6368, 0.3412], ["H", "4e", 0.2322, 0.0527, 0.8175], ["H", "4e", 0.2368, 0.723, 0.0127], ["H", "4e", 0.3294, 0.6997, 0.6381], ["S", "4e", 0.3777, 0.2101, 0.6364], ["O", "4e", 0.1236, 0.5358, 0.3364], ["O", "4e", 0.1789, 0.7116, 0.5758], ["O", "4e", 0.2165, 0.0779, 0.5805], ["O", "4e", 0.3116, 0.1357, 0.0706], ["O", "4e", 0.3566, 0.2284, 0.7684], ["O", "4e", 0.356, 0.6734, 0.8687]], "relaxed_in": "r²SCAN", "starting_structure": "a measured one from the Crystallography Open Database"}, "values": {"filled_shells": {"H 1s": {"electrons_per_atom": 0.4, "centre_eV": -6.76, "lower_mark_eV": -8.0, "upper_mark_eV": -4.1}, "S 3p": {"electrons_per_atom": 1.2, "centre_eV": -5.66, "lower_mark_eV": -6.3, "upper_mark_eV": -3.7}, "O 2p": {"electrons_per_atom": 5.0, "centre_eV": -2.88, "lower_mark_eV": -6.8, "upper_mark_eV": -0.2}}, "shares_within_0.3_eV_of_the_valence_band_top_percent": {"O 2p": 99, "the rest": 1}, "shares_within_0.3_eV_of_the_conduction_band_bottom_percent": {"H 1s": 16, "O 2p": 3, "the rest": 81}, "shares_of_the_highest_filled_state_percent": {"O 2p": 99, "the rest": 1}, "shares_of_the_lowest_empty_state_percent": {"H 1s": 16, "O 2p": 2, "the rest": 83}}, "ground_state": {"method": "r²SCAN", "program": "our DFT code", "energy_above_hull_meV_per_atom": 0, "magnetic_order": "none"}, "notes_on_the_results": {"notes": ["The rest of the states lies in shells that aren't named, such as most elements' outer s, or in no orbital, as between the atoms. At the conduction-band bottom it is so large that the named shells are a poor description. Most metals' empty p shells aren't projected on, so their neighbours' counts and shares take in part of that weight."]}, "run_times": {"this_property": ["Our DFT code, r²SCAN single point with density of states (50 atoms, 45 k-points, 385-point k-mesh for the density of states): 61 s on 16 vCPUs (AMD EPYC)."]}}